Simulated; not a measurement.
{"formula": "YSc2Zr2", "space_group": "P4/mbm", "property": "a calculation that gave no result", "of": {"calculation": "magnetocrystalline anisotropy", "settings": {"functional": "r2SCAN", "self-consistent": false}}, "method": {"name": "magnetocrystalline anisotropy, for the crystal as relaxed in r²SCAN", "program": "dft"}, "caution": "The crystal's structure or ground state is in some doubt; see the notes after the results.", "structure": {"cell": {"a": 8.664, "c": 3.44}, "sites": [["Y", "2a", 0, 0, 0], ["Sc", "4h", 0.1721, 0.6721, 0.5], ["Zr", "4g", 0.3775, 0.8775, 0]], "relaxed_in": "r²SCAN", "starting_structure": "a calculated one from the Alexandria database"}, "ground_state": {"method": "r²SCAN", "program": "dft", "energy_above_hull_meV_per_atom": 106, "magnetic_order": "antiferromagnetic"}, "notes_on_the_results": {"notes": ["The anisotropy is not settled, since the spins' response to spin–orbit coupling could not be solved.", "The remaining notes are on the crystal's structure and ground state.", "DFT often gives a metal weak moments that the real one lacks, so this one's may not be real."]}, "run_times": {"this_calculation": ["r²SCAN single point with force-theorem magnetic anisotropy, stopped by an error (10 atoms, 162 k-points, spin-polarised): 45 s on 16 vCPUs (AMD EPYC)."]}}